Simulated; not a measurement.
{"reaction": "BiH2(NHMe) → BiH2 + NHMe", "what": "Loss of NHMe from dihydrido(methylamido)bismuth as a radical, in the gas", "ligands": {"NHMe": "methylamido"}, "about": "Each species is calculated as one uncharged molecule in vacuum, in its lowest form found, whatever its form in a real solid, liquid or vapour. Molecules are chosen to fill series, and some have never been made.", "series": ["Loss of NHMe from MH2(NHMe) as a radical, in the gas", "Loss of X from BiH2X as a radical, in the gas", "Loss of NHMe from Bi(NHMe)Z2 as a radical, in the gas"], "method": {"program": "The DFT code, in Gaussian basis sets, with all electrons and scalar relativity (X2C).", "structures": "Shapes, conformers and spins were searched with the learned potential OrbMol-v2. The lowest few of each spin were then relaxed in PBE0-D3(BJ), which also gave the harmonic vibrations. That used x2c-TZVPPall on C and H, and the energies' basis on other atoms.", "energies": "Single points on those structures, each with a search for lower electronic states, in x2c-TZVPPall (quadruple zeta from K on) with added diffuse functions, and with no counterpoise correction. Open shells are unrestricted, and so is a singlet where that lowers it. Each species has the spin that is lowest in ωB97M-V, which is the main method. ωB97M(2) is a double hybrid.", "CCSD(T)": "On restricted Hartree–Fock orbitals, in x2c-TZVPPall, plus MP2's change on going to x2c-QZVPPall with added diffuse functions. Hf to Hg instead have cc-pwCVTZ-PP and cc-pwCVQZ-PP, with core potentials. The valence is correlated, with any shells just under it, and the rest is frozen. It isn't extrapolated to a complete basis.", "thermal_terms": "An ideal gas at 1 bar, of rigid rotors with PBE0-D3(BJ)'s unscaled harmonic vibrations. The entropy of modes under about 100 cm⁻¹ is damped by Grimme's formula. Only one conformer counts, so entropies and free energies of floppy molecules are rough. All the methods share these terms, and the spin–orbit shift.", "charges_and_bond_orders": "Intrinsic charges and spin populations come from the DFT code's own form of intrinsic atomic orbitals, and bond orders are Wiberg–Mayer indices in similar orbitals.", "spin_orbit_coupling": "Its shift is that of self-consistent two-component PBE0, in a triple-zeta basis with spin–orbit core potentials on heavy atoms. A light degenerate radical has its first-order lowering instead, and a free F, Cl or Br atom has its hydride's shift plus that lowering (an atom's from the DFT code's built-in PBE atom)."}, "check_against_measurements": "This reaction counts as unchecked, as the check had too few cases like it. On 36 measured main-group bond enthalpies (nearly all to H, halogens or alkyls, and none of them to Ga or In), ωB97M-V is off by a mean of 10 kJ/mol (3.1%), and passes the marks that were set beforehand.", "check_of_the_search": "Of 139 random reactions that were searched again, with 2.5 times the effort and other random starts, 0 of 263 species and 2 of 32 saddles came out over 4 kJ/mol lower. The largest fall in a barrier was 41 kJ/mol (13%). The reaction enthalpies moved by a mean of 0.1 kJ/mol (0.04%). That leaves out 1 whose repeat hadn't ended.", "products_less_reactants": {"enthalpy_at_298_K_kJ_per_mol": {"ωB97M-V": 184.4, "PBE0-D3(BJ)": 180.8, "r²SCAN-D4": 170.4, "ωB97M(2)": 194.1, "CCSD(T)": 190.9}, "agreement": "The 5 values agree on its sign. They span 24 kJ/mol, or 13% of ωB97M-V's.", "its_parts_kJ_per_mol": {"ωB97M-V electronic energy": 207.6, "spin–orbit shift": -9.4, "PBE0-D3(BJ) zero-point energy": -18.8, "heating to 298 K": 5.0}, "PBE0-D3(BJ)_entropy_at_298_K_J_per_mol_K": 162, "ωB97M-V_Gibbs_energy_at_1_bar_kJ_per_mol": {"298 K": 136, "500 K": 103, "700 K": 71}, "D3(BJ)_dispersion's_part_of_PBE0's_value_kJ_per_mol": 8.2}, "the_broken_bond_in_PBE0-D3(BJ)": {"ligand": "NHMe", "distances_Å": {"Bi–N": 2.137}, "bond_order": 0.89, "relaxed_force_constant_N_per_m": 215, "ligand's_intrinsic_charge_e": -0.33, "ligand's_Bader_charge_e": -0.45, "electronic_energy_to_part_the_unrelaxed_fragments_kJ_per_mol": 207, "their_relaxation_afterwards_kJ_per_mol": {"the rest": 0, "the ligand": -4}}, "ceilings_on_the_rate": {"method": "A rough ceiling, as no path was searched: the equilibrium constant, times the rate at which the two products would rejoin if every collision of hard spheres 5 Å across did so, and at most kT/h. A barrier to rejoining, a change of spin or the need to line up makes the real rate lower, perhaps by powers of ten. It's the forward rate alone, in the high-pressure limit, so a small molecule at a reactor's pressure can be far slower, and a surface far faster. The rates aren't checked against measurements, and an error of 10 kJ/mol changes one 8-fold at 300 °C. The methods share their entropies, whose error can be tenfold too, and isn't in the spread.", "200 °C": {"log10_of_the_rate_per_s": {"ωB97M-V": -2.0, "PBE0-D3(BJ)": -1.6, "r²SCAN-D4": -0.5, "ωB97M(2)": -3.1, "CCSD(T)": -2.7}, "spread_across_methods_in_powers_of_ten": 2.6, "in_ωB97M-V": {"set_by": "the products' parting", "ΔH_kJ_per_mol": 184, "log10_of_the_prefactor_of_exp(−ΔH/RT)_per_s": 18.3}}, "300 °C": {"log10_of_the_rate_per_s": {"ωB97M-V": 1.5, "PBE0-D3(BJ)": 1.8, "r²SCAN-D4": 2.8, "ωB97M(2)": 0.6, "CCSD(T)": 0.9}, "spread_across_methods_in_powers_of_ten": 2.2, "in_ωB97M-V": {"set_by": "the products' parting", "ΔH_kJ_per_mol": 183, "log10_of_the_prefactor_of_exp(−ΔH/RT)_per_s": 18.1}}, "400 °C": {"log10_of_the_rate_per_s": {"ωB97M-V": 3.9, "PBE0-D3(BJ)": 4.2, "r²SCAN-D4": 5.0, "ωB97M(2)": 3.2, "CCSD(T)": 3.4}, "spread_across_methods_in_powers_of_ten": 1.8, "in_ωB97M-V": {"set_by": "the products' parting", "ΔH_kJ_per_mol": 182, "log10_of_the_prefactor_of_exp(−ΔH/RT)_per_s": 18.0}}}, "species": [{"species": "BiH2(NHMe)", "name": "dihydrido(methylamido)bismuth", "formula": "CH6BiN", "spin": "singlet", "starts_relaxed": {"by the learned potential": 24, "by DFT, until clearly higher": 2}, "in_PBE0-D3(BJ)": {"bonds_to_the_centre": [{"ligand": "H", "count": 1, "distances_Å": {"Bi–H": 1.807}, "bond_order": 0.93, "relaxed_force_constant_N_per_m": 180, "ligand's_intrinsic_charge_e": -0.14}, {"ligand": "H", "count": 1, "distances_Å": {"Bi–H": 1.789}, "bond_order": 0.97, "relaxed_force_constant_N_per_m": 195, "ligand's_intrinsic_charge_e": -0.11}, {"ligand": "NHMe", "count": 1, "distances_Å": {"Bi–N": 2.137}, "bond_order": 0.89, "relaxed_force_constant_N_per_m": 215, "ligand's_intrinsic_charge_e": -0.33}], "angles_degrees": {"H–Bi–H": [89], "H–Bi–N": [91, 96]}, "centre's_charge_e": {"intrinsic": 0.58, "Bader": 1.06}, "dipole_moment_D": 1.15, "highest_filled_level_eV": -6.56, "orbital_gap_eV": 5.73, "zero_point_energy_kJ_per_mol": 173.9, "entropy_at_298_K_J_per_mol_K": 326, "strongest_harmonic_infrared_bands_[cm⁻¹,km/mol]": [[460, 70], [1107, 49], [1754, 280], [1819, 233], [2979, 76]], "atoms_Å": "Bi 0.000 0.000 0.000; H -0.013 1.802 -0.139; H 1.354 0.126 1.163; C -1.389 0.939 2.587; N -1.422 -0.116 1.591; H -1.542 1.952 2.190; H -0.420 0.930 3.090; H -2.154 0.757 3.349; H -2.345 -0.185 1.181"}}, {"species": "BiH2", "name": "bismuth dihydride", "formula": "H2Bi", "spin": "doublet", "⟨S²⟩_in_ωB97M-V": 0.753, "starts_relaxed": {"by the learned potential": 8, "by DFT, until clearly higher": 3}, "in_PBE0-D3(BJ)": {"bonds_to_the_centre": [{"ligand": "H", "count": 2, "distances_Å": {"Bi–H": 1.788}, "bond_order": 0.99, "relaxed_force_constant_N_per_m": 197, "ligand's_intrinsic_charge_e": -0.09}], "angles_degrees": {"H–Bi–H": [90]}, "centre's_charge_e": {"intrinsic": 0.19, "Bader": 0.57}, "centre's_intrinsic_spin_population": 1.06, "dipole_moment_D": 0.89, "highest_filled_level_eV": -6.08, "orbital_gap_eV": 3.09, "zero_point_energy_kJ_per_mol": 26.5, "entropy_at_298_K_J_per_mol_K": 243, "strongest_harmonic_infrared_bands_[cm⁻¹,km/mol]": [[773, 23], [1827, 461]], "atoms_Å": "Bi 0.000 0.000 0.000; H -1.733 -0.134 -0.418; H 0.311 -1.560 -0.816"}}, {"species": "NHMe", "name": "methylaminyl radical", "formula": "CH4N", "smiles": "C[NH]", "spin": "doublet", "⟨S²⟩_in_ωB97M-V": 0.754}], "run_times": ["search over shapes, conformers and spins, with the learned potential OrbMol-v2, 3 runs (3 to 9 atoms): 12 to 25 s each on 4 vCPUs (AMD EPYC).", "PBE0-D3(BJ) relaxations and vibrations, in the DFT code, 3 runs (3 to 9 atoms): 23 to 173 s each on 4 vCPUs (AMD EPYC).", "single points in four functionals, with PBE0's charges and bond orders, in the DFT code, 3 runs (3 to 9 atoms): 20 to 99 s each on 4 vCPUs (AMD EPYC).", "PBE0 single points without and with spin–orbit coupling, in the DFT code, 3 runs (3 to 9 atoms): 5 to 8 s each on 4 vCPUs (AMD EPYC).", "CCSD(T) in a triple-zeta basis, and MP2 in a quadruple-zeta one, in the DFT code (9 atoms): 23 s on 16 vCPUs (AMD EPYC).", "CCSD(T) in a triple-zeta basis, and MP2 in a quadruple-zeta one, in the DFT code, 2 runs (3 to 6 atoms): 8 to 11 s each on 4 vCPUs (AMD EPYC).", "PBE0-D3(BJ) single points of the two unrelaxed fragments, in the DFT code (3 atoms): 8 s on 4 vCPUs (AMD EPYC)."]}